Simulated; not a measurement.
{"formula": "LiAlBr4", "space_group": "I-4", "property": "relaxed structure and formation energy", "method": {"name": "r²SCAN+rVV10", "program": "dft"}, "notes": ["A learned potential took the relaxation's first steps, and DFT finished it. No distortion of lower symmetry was looked for, except any that an order of spins or orbitals brings, so the crystal may be unstable against one.", "The hull is built from a list of measured and predicted phases of these elements, in the same method. Most of those were relaxed by a learned potential and then loosely by DFT, which in a few left the potential's cell as it was.", "The formation energy is relative to bcc Li, fcc Al and solid Br₂.", "The gap of a halide in r²SCAN+rVV10 is typically 25 to 35% too narrow, by our tests."], "structure": {"cell": {"a": 5.766, "c": 10.722}, "sites": [["Li", "2a", 0, 0, 0], ["Al", "2c", 0, 0.5, 0.25], ["Br", "8g", 0.2429, 0.2748, 0.128]], "relaxed_in": "r²SCAN+rVV10", "before_relaxation": {"source": "a calculated one from the Open Quantum Materials Database", "space_group": "I-4", "cell": {"a": 6.248, "c": 10.493}, "sites": [["Li", "2a", 0, 0, 0], ["Al", "2c", 0, 0.5, 0.25], ["Br", "8g", 0.2167, 0.2785, 0.1254]]}}, "values": {"formation_energy_eV_per_atom": -1.433, "energy_above_hull_meV_per_atom": 7, "cohesive_energy_eV_per_atom": 3.31, "band_gap_eV": 5.08, "gap_is_direct": false, "least_direct_gap_eV": 5.24, "density_g_per_cm3": 3.29, "volume_Å3_per_atom": 29.7, "magnetic_order": "none", "dimensions_of_bonding": 3, "is_polar": false, "nearest_neighbours_Å": {"Al–Br": 2.32, "Li–Br": 2.52}, "neighbours": {"Li": "4 Br at 2.52 Å [LiBr₄ tetrahedron, angles 107 to 114°]", "Al": "4 Br at 2.32 Å [AlBr₄ tetrahedron]", "Br": "1 Al at 2.32 Å and 1 Li at 2.52 Å"}, "shortest_distances_of_other_pairs_Å": {"Li–Al": 3.94}, "lowest_mixture_of_other_formulas": [{"formula": "AlBr3", "space_group": "C2/m", "share_of_atoms": 0.667, "formation_energy_eV_per_atom": -1.246, "structure_is_by_analogy": true}, {"formula": "LiBr", "space_group": "Fm-3m", "share_of_atoms": 0.333, "formation_energy_eV_per_atom": -1.736, "structure_is_from": "the Materials Project"}], "energy_above_that_mixture_meV_per_atom": -23}, "notes_on_the_results": {"notes": ["Through its 4 Br, Li shares corners with 4 Al. Through its 4 Br, Al shares corners with 4 Li.", "The crystal lies 7 meV per atom above another structure of this formula, one built by analogy with a form of LiGaBr₄, in space group P2_1/c. That structure has a formation energy of −1.440 eV per atom and 27.9 Å³ per atom, and is listed with 24 atoms in its primitive cell. On its own mesh of k-points, that structure's gap is 5.1 eV in r²SCAN+rVV10.", "The AlBr₃ in the mixture lies 26 meV per atom below a measured form, which is in space group P2_1/c (COD 1557154).", "No moments survive from a start with parallel spins.", "The band gap is indirect, from the zone-boundary point k = (0.5, 0.5, 0) to Γ. The least direct gap lies at Γ. Here k is in the reciprocal axes of the conventional cell."], "on_the_method": {"known_error": "On compounds with a large volume per atom in our tests, it missed measured formation enthalpies by 0.06 eV per atom and volumes by 1.7% on average. Its competing phases and elements may have used any of our builds. Put on one zero, their energies agreed within 0.13 meV per atom in nine of ten, but about one magnetic run in fifty ended in another state."}}, "run_times": {"relaxation_and_ground_state": ["The learned potential PET-MAD, first guess at the structure, which DFT may not use (6 atoms): 17 s on 4 vCPUs (Intel Xeon).", "r²SCAN+rVV10 single point, 2 runs (6 atoms): 5 s (4×4×4 k-mesh, spin-polarised) and 7 s (245 k-points) on 4 vCPUs (AMD EPYC).", "r²SCAN+rVV10 relaxation (6 atoms, 4×4×4 k-mesh, 5 steps): 6 s on 4 vCPUs (AMD EPYC).", "r²SCAN+rVV10 single point with band energies, 2 runs (6 atoms, 4×4×4 k-mesh): 6 s (bands at 17 k-points) and 7 s (bands at 63 k-points) on 4 vCPUs (AMD EPYC).", "Together these used 3.2 vCPU-minutes."]}}